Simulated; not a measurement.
{"material": "amorphous As₃₃Te₆₇", "nominal_atomic_percent": {"As": 33.0, "Te": 67.0}, "how_its_cells_were_made": "A learned potential (a NEP) cooled 6 melts of about 100 atoms (starting temperature 1200 K) at 0.7 K/ps, under 0.3 GPa, and another, PET-MAD, annealed them. VASP, in r²SCAN+rVV10 without spin, then relaxed each glass's atoms and volume at 0 K. The melts were cooled under a load, which was chosen to bring six trial glasses near their measured densities. So fast a quench leaves more disorder than a real glass has, and the composition may really crystallise or unmix.", "cell": "Number 4 of 6. One cell's values scatter about the glass's.", "atoms_in_the_cell": {"As": 34, "Te": 69}, "structure": {"method": "A learned potential's quench, last relaxed in r²SCAN+rVV10 by our DFT code.", "cubic_cell_side_angstrom": 15.171, "positions_angstrom": {"As": [[5.86, 8.78, 12.64], [4.57, 9.59, 1.41], [3.79, 1.85, 4.15], [11.84, 9.04, 11.73], [12.01, 13.3, 8.78], [0.91, 10.84, 8.78], [0.9, 7.31, 6.81], [4.08, 12.89, 10.62], [12.91, 11.36, 14.69], [2.23, 7.49, 4.21], [11.62, 5.6, 8.05], [12.43, 2.15, 13.51], [3.79, 1.94, 10.07], [3.4, 4.52, 7.04], [14.82, 9.09, 10.18], [5.81, 11.24, 13.0], [3.02, 10.65, 10.57], [15.13, 4.5, 12.0], [6.85, 12.78, 8.73], [8.0, 10.61, 5.69], [14.93, 0.0, 6.04], [10.14, 2.91, 14.07], [4.86, 10.34, 3.84], [0.79, 2.02, 5.01], [5.37, 5.18, 10.04], [12.47, 0.3, 5.67], [11.2, 11.99, 2.97], [3.06, 4.28, 9.5], [0.41, 13.69, 1.58], [10.13, 9.36, 5.35], [12.08, 8.47, 2.45], [7.47, 4.79, 1.77], [2.3, 10.64, 1.21], [10.0, 9.79, 2.92]], "Te": [[3.56, 8.3, 13.86], [11.88, 2.91, 5.08], [12.41, 9.14, 9.1], [3.04, 4.68, 0.33], [5.79, 5.87, 7.62], [4.84, 8.79, 10.22], [9.47, 7.12, 8.3], [6.7, 2.94, 13.02], [11.64, 7.94, 15.04], [2.32, 10.95, 3.84], [5.23, 6.13, 1.25], [14.46, 13.49, 14.37], [3.26, 5.49, 12.86], [14.42, 13.67, 9.65], [14.54, 4.9, 14.62], [2.04, 5.0, 3.62], [10.19, 5.03, 12.55], [0.1, 0.97, 8.45], [15.01, 11.56, 6.33], [0.36, 3.77, 6.88], [6.41, 2.61, 10.15], [13.9, 8.61, 6.06], [12.56, 6.15, 5.65], [9.45, 0.35, 11.08], [10.97, 3.68, 1.32], [14.76, 7.6, 14.26], [2.23, 10.82, 13.08], [9.47, 14.47, 5.9], [7.07, 4.08, 4.32], [6.45, 1.46, 3.55], [13.47, 14.72, 2.8], [1.94, 13.58, 11.97], [14.26, 2.33, 2.89], [11.62, 14.96, 12.71], [3.33, 13.6, 8.18], [7.64, 5.6, 13.68], [12.38, 12.35, 6.3], [13.54, 10.67, 2.66], [3.67, 13.94, 0.08], [8.04, 7.31, 2.36], [12.79, 3.47, 11.25], [1.81, 0.63, 0.84], [2.51, 9.3, 7.33], [6.34, 11.28, 0.45], [6.38, 1.74, 0.7], [7.24, 15.07, 7.39], [8.17, 12.71, 4.04], [10.08, 3.66, 7.11], [7.16, 14.61, 12.34], [5.01, 13.59, 2.59], [3.45, 2.41, 12.64], [8.7, 0.11, 0.56], [0.73, 2.01, 11.9], [1.06, 8.25, 1.54], [8.81, 8.23, 14.8], [9.22, 8.92, 11.88], [12.38, 11.56, 12.09], [4.74, 7.8, 4.72], [10.01, 1.39, 2.66], [8.85, 11.3, 8.05], [0.5, 6.76, 9.43], [3.08, 14.49, 4.31], [8.77, 7.12, 5.65], [11.43, 0.64, 8.1], [10.6, 12.32, 0.4], [5.06, 11.73, 7.09], [8.2, 11.86, 12.06], [4.21, 2.04, 6.71], [14.64, 5.46, 2.83]]}}, "density": {"method": "The volume that VASP's r²SCAN+rVV10 gave after the learned potential's quench.", "known_error": "It was about 4% under the measured density in 32 chalcogenide glasses and films.", "g_per_cm3": 5.4}, "thermal_conductivity": {"method": "Calculated by the harmonic theory of Allen and Feldman, in r²SCAN+rVV10 without spin, by our plane-wave PAW DFT code. That relaxed the cell's atoms again at its volume, to 0.003 eV/Å, and found its force constants by perturbation theory, at 300 eV and Γ. They were interpolated to 4×4×4 wavevectors. The long-ranged forces of the Born charges are left out in this cell, where the filled and empty levels at that k-point, which may be a defect's, lie within 0.5 eV, and the levels there are smeared by 0.05 eV. A mode's diffusivity sums its couplings to the others by the heat flux, and we gave that sum's delta function a Gaussian's standard deviation of 0.27 meV, which is four spacings of the lower half of the modes. The modes have Bose–Einstein statistics, and the structure is frozen at every temperature. Anharmonicity, the long free paths of sound waves, any electrons' heat and a film's interfaces are left out. In this cell, the few modes under 5 cm⁻¹ are counted as carrying no heat, since the interpolation doesn't give them reliably. We do that in any cell where they would carry over a tenth of it.", "known_error": "It usually reads low, and it failed its check on changes. For about 35 chalcogenide glasses and films at room temperature, it gave a median of about 0.75 of the measured value, and 0.6 to 1.15 for eight in ten. Most bulk selenides read about 0.7, as did Ge₂Sb₂Te₅, the best-measured film, while one laboratory's films and two Te-rich glasses mostly read high. It followed the changes among bulk Ge–Ga–Se glasses, but among like tellurides it did worse than assuming none. Other temperatures are unchecked, and many such glasses soften or crystallise below 600 K.", "cautions": ["Some of these results are doubtful; see the notes after them."], "at_300_k_w_per_m_k": 0.125, "along_x_y_and_z_at_300_k_w_per_m_k": null, "by_temperature_w_per_m_k": {"100 K": 0.118, "150 K": 0.122, "200 K": 0.124, "250 K": 0.125, "300 K": 0.125, "400 K": 0.126, "500 K": 0.126, "600 K": 0.126}, "notes_on_the_results": {"cautions": ["In this cell, some interpolated modes away from Γ are imaginary, and are left out.", "With the modes under 5 cm⁻¹ left in, halving or doubling the Gaussian changes the value at 300 K by 55% in this cell. Without them its effect is untested."]}}, "run_times": ["r²SCAN+rVV10 relaxation, perturbation theory and Allen–Feldman sums in our DFT code (103 atoms): 3,306 s on 16 vCPUs (AMD EPYC)."]}